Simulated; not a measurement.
{"material": "amorphous SiO₂/largely crystalline HfO₂ with an oxide layer of 50% Dy and 50% Ge", "family": "dipole layers between amorphous silica and largely crystalline hafnia", "design": {"dopant": "Ge", "codopant": "Dy", "share": 50}, "added_cations_1e14_per_cm2": {"Dy": 3.63, "Ge": 3.63}, "method": "Learned potentials made this structure. NEP89 quenched the two films, and PET-MAD relaxed them, and then, with every mass set to 25 u, melted the middle of the stack at 5000 K, held it at 3200 K for 4.5 ps, cooled it to 1400 K in 9 ps and then to 100 K, and relaxed it. r²SCAN in our DFT code at 500 eV (PAW, Γ point, dipole correction) then relaxed it for up to 12 steps, towards 0.12 eV/Å. Atoms tagged 0 stayed where the potentials put them, and those tagged 2 moved as one body. The undoped stacks' and crystalline oxides' values were calculated beforehand in our DFT code, with the same PAW files. A threshold shift is the vacuum step of a blank, which is the same stack with a layer of HfO₂, less this stack's. The learned potential is poor for open 4f shells, so it melted Y in place of Dy, and only the DFT relaxation tells the two apart. There Dy is trivalent, with its 4f electrons held in the core, so their levels are left out of the gap.", "check_against_measurements": "This method missed its check: for six elements, differences between mean shifts were 0.32 V off, where 0.25 was allowed and predicting no change gives 0.44. That supports a large change's direction, and not its size. The other quantities are unchecked. Measured with Dy alone, in other stacks: about −0.25 V from a 1 nm cap, of which an unknown share reached the interface (Van Elshocht et al., Journal of Vacuum Science and Technology B 27, 209, 2009). No measured shift was compared for Ge.", "limits": "There is no silicon channel, gate metal or fixed charge, and the layer was put at the interface by hand. The potentials have no explicit long-range electrostatics. PET-MAD's energies favour large dipoles more than r²SCAN's do, so it probably exaggerates differences between layers. The slab's free faces can set its gap. The melt's height is fixed by an assumed volume for each oxide, which the added thickness mostly repeats.", "note": "This is one small glass. Its step scatters from glass to glass by 0.6 to 1.2 V, depending on the layer, so only the mean of many is a prediction. A state's shares are as our DFT code divides it among the atoms, and another division would give other shares.", "caution": "Some of these results are doubtful; see the notes after them.", "zero_of_the_shifts": "The blank only adds HfO₂ to HfO₂, which should shift nothing, yet its vacuum step lies 0.26 ± 0.05 V from that of the stack with no layer, for an unknown cause. So the zero of these shifts is unsure by about that much, and those from the blank were mostly more negative than the measured ones. This layer's mean shift is negative from the blank and positive from the stack with no layer, so the calculation doesn't show which way it moves a threshold.", "threshold_shift_of_all_cells_V": {"mean": -0.188, "standard_error": 0.068, "cells": 127, "mean_from_the_stack_with_no_layer": 0.074}, "r2SCAN": {"vacuum_step_hafnia_less_silica_eV": -1.243, "slab_gap_eV": 4.218, "highest_filled_state_shares": {"Si": 0.0, "O": 0.96, "Hf": 0.04, "Ge": 0.0, "Dy": 0.0}, "lowest_empty_state_shares": {"Si": 0.02, "O": 0.59, "Hf": 0.2, "Ge": 0.13, "Dy": 0.06}, "threshold_shift_V": -0.778, "largest_force_left_eV_per_angstrom": 0.097, "dopants": {"Dy": {"effective_coordination_number": 5.29, "oxygen_bond_angstrom": 2.284, "share_of_its_oxygens_on_Si": 0.45, "share_of_its_oxygens_on_Hf": 0.55}, "Ge": {"effective_coordination_number": 3.95, "oxygen_bond_angstrom": 1.756, "share_of_its_oxygens_on_Si": 0.29, "share_of_its_oxygens_on_Hf": 0.5}}, "Si_O_Si_bridges": 42, "oxygens_on_one_Si": 12, "O_O_bonds": 0}, "structure_from_the_learned_potentials": {"cell_angstrom": [10.5, 10.5, 29.0], "elements": "Si O O Si O O Si O O O O O O O O O O O Si Si O Si O O O O Si Si O O Si O O Si Si O Si O Si Si O O O O Si Si O O O O O O O Si Si O O O Si Si Si O O Si O O O Si O O O Si O Hf Hf O Hf O O O Hf O O Hf O O O O O O Hf Hf Hf O O O O Hf O Hf Hf O O Hf Hf O O Hf O Hf Hf O Hf O Hf O Hf O O O O O Hf O O Hf O O O Hf O O O O O O O O O O O Hf O Hf O O Ge Dy O Dy O O Dy O O Ge O O Ge O O O O O Ge Dy", "tags": "1101100101110010011011110110010001000101000001111001001000110110100010101112221221122122211212112222111212211222211211112211221211212112212211121111111111111111111111", "positions_angstrom": [[4.212, 9.748, 11.554], [1.413, 6.437, 14.612], [6.627, 9.704, 5.476], [8.657, 3.164, 11.224], [7.78, 7.802, 12.905], [6.718, 4.893, 7.67], [4.509, 2.993, 8.383], [5.872, 2.948, 9.237], [7.6, 8.615, 7.768], [8.612, 3.681, 12.752], [6.425, 7.261, 9.821], [7.448, 9.709, 10.227], [5.556, 5.339, 5.333], [1.045, 4.351, 5.994], [3.785, 6.755, 9.782], [8.348, 3.036, 8.333], [1.243, 9.675, 5.607], [5.348, 5.832, 11.807], [1.387, 6.4, 11.152], [0.204, 8.68, 6.383], [10.324, 8.34, 13.547], [8.628, 0.029, 11.018], [1.562, 1.238, 13.445], [1.093, 7.759, 10.276], [4.457, 6.346, 7.452], [8.27, 1.616, 10.948], [0.101, 6.751, 13.673], [7.862, 9.688, 6.553], [9.864, 2.401, 6.296], [1.443, 5.102, 10.16], [4.021, 10.445, 8.493], [7.293, 3.114, 5.885], [2.915, 6.08, 5.36], [1.03, 3.544, 9.95], [3.371, 5.82, 8.515], [4.822, 3.277, 6.804], [7.117, 3.914, 8.914], [10.026, 10.029, 10.289], [1.555, 5.878, 6.249], [5.074, 7.021, 10.754], [3.652, 4.265, 8.932], [3.831, 10.454, 5.372], [1.917, 5.953, 7.83], [3.85, 1.557, 8.582], [6.113, 4.17, 6.331], [2.037, 2.637, 12.708], [7.65, 4.297, 10.44], [9.318, 5.95, 14.3], [5.093, 0.555, 12.007], [1.891, 1.73, 6.225], [5.171, 9.845, 7.511], [1.895, 2.656, 11.06], [8.015, 0.734, 7.041], [0.844, 2.901, 6.73], [8.765, 8.892, 13.53], [9.223, 9.119, 5.875], [2.683, 10.059, 7.657], [0.941, 3.118, 8.343], [10.416, 8.604, 9.548], [7.568, 8.321, 9.363], [2.395, 0.167, 6.17], [2.651, 6.431, 12.134], [8.716, 10.23, 12.607], [8.362, 2.306, 6.862], [3.955, 9.874, 9.967], [4.749, 7.971, 5.453], [0.517, 7.113, 5.992], [4.431, 6.442, 5.838], [9.05, 7.69, 9.659], [0.293, 8.938, 7.99], [10.057, 3.394, 10.525], [5.069, 9.499, 5.912], [7.447, 7.45, 19.759], [6.134, 2.059, 19.523], [8.666, 0.384, 18.535], [3.644, 9.086, 21.848], [4.761, 7.337, 22.137], [6.126, 0.334, 23.609], [10.3, 4.291, 16.887], [3.642, 5.591, 21.848], [4.759, 0.336, 22.134], [4.884, 8.735, 17.827], [3.87, 6.928, 15.781], [7.424, 9.08, 23.237], [3.644, 2.088, 21.846], [2.195, 8.771, 18.053], [8.894, 5.583, 21.848], [6.17, 2.08, 21.65], [8.568, 0.33, 23.659], [7.389, 1.838, 17.873], [8.541, 8.168, 16.729], [2.176, 9.084, 23.241], [0.015, 5.769, 18.433], [3.32, 3.838, 23.66], [2.07, 0.408, 19.519], [4.903, 3.925, 20.02], [8.568, 3.829, 23.658], [4.758, 3.839, 22.134], [8.573, 7.332, 23.665], [7.421, 2.08, 23.235], [3.519, 10.377, 18.258], [6.285, 2.236, 14.033], [9.984, 1.933, 18.043], [2.173, 2.087, 23.236], [1.868, 7.526, 16.325], [0.877, 3.837, 23.61], [8.895, 9.08, 21.848], [0.747, 9.173, 19.427], [4.606, 3.652, 15.809], [10.012, 7.332, 22.14], [10.008, 3.832, 22.135], [0.924, 9.075, 21.657], [7.424, 5.581, 23.237], [10.115, 0.366, 20.056], [6.234, 8.986, 19.541], [3.325, 7.339, 23.667], [0.882, 2.193, 19.49], [2.002, 6.059, 17.903], [2.374, 3.38, 18.744], [4.792, 0.107, 19.926], [6.172, 9.078, 21.653], [6.132, 7.332, 23.611], [3.378, 2.759, 17.135], [4.714, 1.752, 18.063], [6.127, 3.835, 23.608], [2.173, 5.587, 23.24], [9.93, 9.413, 17.926], [0.92, 2.08, 21.652], [6.83, 7.209, 16.31], [8.614, 3.518, 17.833], [6.171, 5.582, 21.652], [4.016, 0.594, 14.582], [0.921, 5.581, 21.655], [10.315, 3.949, 19.775], [0.025, 7.314, 19.84], [3.319, 0.338, 23.659], [8.893, 2.079, 21.844], [1.991, 9.23, 15.222], [0.882, 7.331, 23.616], [0.878, 0.336, 23.61], [8.439, 5.565, 18.293], [6.697, 5.655, 19.567], [2.544, 1.07, 16.898], [10.009, 0.331, 22.135], [10.37, 7.15, 16.856], [2.87, 9.633, 12.45], [6.237, 3.66, 15.102], [7.489, 5.75, 12.602], [7.408, 3.687, 19.551], [9.912, 3.973, 14.705], [1.316, 3.803, 13.544], [7.811, 3.664, 15.89], [3.452, 5.533, 19.462], [7.419, 9.407, 17.858], [4.83, 7.234, 20.086], [5.214, 7.2, 16.902], [5.256, 5.785, 18.021], [0.097, 6.173, 12.14], [4.826, 1.588, 13.386], [7.304, 0.338, 19.982], [6.039, 5.089, 14.137], [8.536, 9.232, 15.11], [3.686, 2.928, 12.982], [4.964, 8.342, 11.691], [2.495, 10.335, 14.019], [3.782, 5.508, 13.614]]}, "structure_after_r2SCAN": {"cell_angstrom": [10.5, 10.5, 29.0], "elements": "Si O O Si O O Si O O O O O O O O O O O Si Si O Si O O O O Si Si O O Si O O Si Si O Si O Si Si O O O O Si Si O O O O O O O Si Si O O O Si Si Si O O Si O O O Si O O O Si O Hf Hf O Hf O O O Hf O O Hf O O O O O O Hf Hf Hf O O O O Hf O Hf Hf O O Hf Hf O O Hf O Hf Hf O Hf O Hf O Hf O O O O O Hf O O Hf O O O Hf O O O O O O O O O O O Hf O Hf O O Ge Dy O Dy O O Dy O O Ge O O Ge O O O O O Ge Dy", "tags": "1101100101110010011011110110010001000101000001111001001000110110100010101112221221122122211212112222111212211222211211112211221211212112212211121111111111111111111111", "positions_angstrom": [[4.212, 9.675, 11.519], [1.008, 6.277, 14.448], [6.627, 9.704, 5.476], [8.647, 3.182, 11.18], [7.68, 7.825, 12.54], [6.718, 4.893, 7.67], [4.509, 2.993, 8.383], [5.872, 2.955, 9.238], [7.6, 8.615, 7.768], [8.573, 3.687, 12.699], [6.357, 7.276, 9.784], [7.36, 9.753, 10.144], [5.556, 5.339, 5.333], [1.045, 4.351, 5.994], [3.698, 6.809, 9.744], [8.348, 3.036, 8.333], [1.243, 9.675, 5.607], [5.231, 5.709, 11.618], [1.303, 6.406, 11.102], [0.204, 8.68, 6.383], [10.167, 8.38, 13.286], [8.534, 0.083, 10.919], [1.489, 1.248, 13.35], [1.023, 7.782, 10.262], [4.457, 6.346, 7.452], [8.21, 1.67, 10.828], [-0.178, 6.794, 13.458], [7.862, 9.688, 6.553], [9.864, 2.401, 6.296], [1.437, 5.107, 10.123], [4.021, 10.445, 8.493], [7.293, 3.114, 5.885], [2.915, 6.08, 5.36], [1.022, 3.554, 9.923], [3.371, 5.82, 8.515], [4.822, 3.277, 6.804], [7.117, 3.914, 8.914], [9.946, 10.066, 10.231], [1.555, 5.878, 6.249], [5.001, 6.996, 10.698], [3.652, 4.265, 8.932], [3.831, 10.454, 5.372], [1.917, 5.953, 7.83], [3.85, 1.557, 8.582], [6.113, 4.17, 6.331], [2.087, 2.58, 12.6], [7.662, 4.341, 10.406], [9.006, 6.055, 14.091], [5.189, 0.387, 12.004], [1.891, 1.73, 6.225], [5.171, 9.845, 7.511], [1.899, 2.634, 10.972], [8.015, 0.734, 7.041], [0.844, 2.901, 6.73], [8.586, 8.897, 13.294], [9.223, 9.119, 5.875], [2.683, 10.059, 7.657], [0.941, 3.118, 8.343], [10.354, 8.625, 9.533], [7.514, 8.331, 9.356], [2.395, 0.167, 6.17], [2.523, 6.484, 12.118], [8.57, 10.313, 12.51], [8.362, 2.306, 6.862], [4.003, 9.816, 9.935], [4.749, 7.971, 5.453], [0.517, 7.113, 5.992], [4.431, 6.442, 5.838], [8.995, 7.71, 9.662], [0.293, 8.938, 7.99], [10.064, 3.409, 10.529], [5.069, 9.499, 5.912], [7.174, 7.42, 19.276], [5.834, 2.009, 19.071], [8.346, 0.315, 18.072], [3.336, 9.006, 21.399], [4.453, 7.258, 21.688], [5.818, 0.255, 23.161], [10.153, 4.241, 16.622], [3.334, 5.511, 21.4], [4.451, 0.257, 21.686], [4.563, 8.64, 17.371], [3.588, 6.738, 15.412], [7.117, 9.0, 22.789], [3.336, 2.009, 21.398], [1.906, 8.671, 17.745], [8.586, 5.504, 21.4], [5.862, 2.001, 21.202], [8.261, 0.251, 23.211], [7.108, 1.828, 17.442], [8.253, 7.977, 16.455], [1.868, 9.005, 22.793], [-0.213, 5.693, 18.154], [3.012, 3.758, 23.212], [1.765, 0.335, 19.11], [4.608, 3.794, 19.578], [8.261, 3.749, 23.21], [4.451, 3.759, 21.686], [8.266, 7.252, 23.217], [7.113, 2.0, 22.787], [3.192, 10.3, 17.825], [6.271, 2.125, 13.974], [9.724, 1.832, 17.604], [1.865, 2.007, 22.788], [1.613, 7.412, 16.05], [0.569, 3.757, 23.162], [8.588, 9.0, 21.399], [0.419, 9.113, 19.028], [4.442, 3.615, 15.504], [9.705, 7.252, 21.691], [9.701, 3.752, 21.687], [0.616, 8.996, 21.209], [7.116, 5.501, 22.789], [9.79, 0.305, 19.614], [5.917, 8.933, 19.086], [3.017, 7.259, 23.219], [0.622, 2.09, 19.034], [1.76, 5.986, 17.585], [2.112, 3.304, 18.313], [4.472, 0.018, 19.478], [5.864, 8.998, 21.205], [5.824, 7.252, 23.162], [3.092, 2.674, 16.692], [4.406, 1.646, 17.618], [5.819, 3.755, 23.16], [1.865, 5.507, 22.792], [9.611, 9.325, 17.534], [0.612, 2.001, 21.204], [6.536, 7.101, 15.898], [8.416, 3.456, 17.518], [5.863, 5.502, 21.204], [3.922, 0.53, 14.524], [0.614, 5.501, 21.206], [9.992, 3.83, 19.37], [-0.309, 7.268, 19.486], [3.012, 0.258, 23.211], [8.585, 2.0, 21.396], [1.853, 9.128, 14.997], [0.574, 7.252, 23.167], [0.57, 0.257, 23.162], [8.217, 5.539, 17.926], [6.455, 5.608, 19.151], [2.166, 1.018, 16.514], [9.702, 0.251, 21.687], [10.136, 7.072, 16.604], [2.814, 9.7, 12.318], [6.131, 3.631, 14.897], [7.36, 5.734, 12.424], [7.125, 3.636, 19.156], [9.959, 4.149, 14.478], [1.539, 3.832, 13.468], [7.715, 3.747, 15.622], [3.236, 5.428, 19.053], [7.095, 9.34, 17.419], [4.558, 7.165, 19.643], [4.934, 7.095, 16.497], [5.013, 5.69, 17.631], [-0.06, 6.105, 11.986], [4.837, 1.44, 13.33], [6.989, 0.282, 19.524], [5.91, 5.023, 13.902], [8.304, 9.087, 14.874], [3.74, 2.75, 12.789], [4.88, 8.241, 11.721], [2.391, 10.321, 13.904], [3.67, 5.313, 13.437]]}, "notes_on_the_results": {"known_limit": "Where our DFT code holds a lanthanide's 4f shell in the core, it uses pslibrary's PAW files with an added f projector. That projector was set by agreement with VASP, so a repeat in VASP isn't wholly independent. "}, "run_times": ["melt and quench of 2 cells with the learned potential PET-MAD, 64 runs (166 atoms): 1,964 to 5,375 s each on 4 vCPUs (AMD EPYC, Intel Xeon).", "r²SCAN relaxation in our DFT code, 128 runs (166 atoms): 105 to 1,311 s each on 16 vCPUs (AMD EPYC, Intel Xeon).", "HSE06 single point in our DFT code, 4 runs (166 atoms): 472 to 553 s each on 16 vCPUs (AMD EPYC)."]}